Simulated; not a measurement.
{"formula": "C8H10Cu2F4N4O2", "space_group": "P2_1/c", "property": "magnetic ground state among collinear orders", "method": {"name": "r²SCAN+rVV10", "program": "dft", "known_error": "On insulators without a U in our tests, it told rightly whether a magnet has a net moment or is an antiferromagnet in 124 of 135, missed measured ordered moments by 0.4 μB on average, and gave an order to 9 of 22 that really have none. Its competing phases and elements may have used any of our builds. Put on one zero, their energies agreed within 0.13 meV per atom in nine of ten, but about one magnetic run in fifty ended in another state."}, "notes": ["The moments are spins alone, and a site's is that within a sphere whose radius is about 0.4 of its atom's shortest bond.", "A label such as N2 counts that element's sites, in the structure's order.", "r²SCAN binds monovalent Cu in oxides too weakly against divalent Cu and the metal, by about 0.1 eV for each Cu atom in our test against measurement. So it makes Cu₂O unstable against CuO and Cu, though the real one is stable.", "Without a U, the gap in r²SCAN+rVV10 of a compound with moments on an open d shell can be several times too narrow."], "caution": "Some of these results are doubtful; see the notes after them.", "structure": {"cell": {"a": 7.935, "b": 7.521, "c": 10.134, "beta": 116.3}, "sites": [["Cu", "4e", 0.1141, 0.0986, 0.4183], ["C", "4e", 0.2826, 0.5617, 0.6827], ["C", "4e", 0.3912, 0.1149, 0.7297], ["C", "4e", 0.4312, 0.6099, 0.653], ["C", "4e", 0.4856, 0.524, 0.9247], ["O", "4e", 0.1053, 0.6287, 0.2725], ["N", "4e", 0.3112, 0.5168, 0.8183], ["N", "4e", 0.3639, 0.072, 0.5935], ["H", "4e", 0.0777, 0.7209, 0.3308], ["H", "4e", 0.1263, 0.5149, 0.3284], ["H", "4e", 0.1386, 0.5599, 0.5982], ["H", "4e", 0.2677, 0.1539, 0.7421], ["H", "4e", 0.4089, 0.642, 0.5424], ["F", "4e", 0.0381, 0.6427, 0.9315], ["F", "4e", 0.1714, 0.1557, 0.9183]], "relaxed_in": "r²SCAN+rVV10", "starting_structure": "a measured one from the Crystallography Open Database"}, "values": {"magnetic_order": "antiferromagnetic", "kind_of_order_is_decided_in_this_method": true, "net_moment_μB_per_formula_unit": 0.0, "site_moments_μB": {"Cu": [0.73, -0.73], "N2": [0.04, -0.04], "F1": [0.06, -0.06], "F2": [0.06, -0.06]}, "list_of_orders": [{"order": "the ground state's order (spins opposed in none of the Cu–Cu pairs at 3.30 Å, all at 4.86 Å and none at 5.79 Å)", "energy_meV_per_magnetic_atom": -1.4}, {"order": "spins opposed in none of the Cu–Cu pairs at 3.30 Å, half at 4.86 Å and none at 5.79 Å", "energy_meV_per_magnetic_atom": -0.7}, {"order": "spins opposed in none of the Cu–Cu pairs at 3.30 Å, all at 4.86 Å and all at 5.79 Å", "energy_meV_per_magnetic_atom": -0.6}, {"order": "spins opposed in all of the Cu–Cu pairs at 3.30 Å, all at 4.86 Å and none at 5.79 Å", "energy_meV_per_magnetic_atom": -0.5}, {"order": "parallel spins", "energy_meV_per_magnetic_atom": 0}]}, "ground_state": {"method": "r²SCAN+rVV10", "program": "dft", "energy_above_hull_meV_per_atom": 200}, "notes_on_the_results": {"notes": ["By their coarse meshes of k-points, the list's energies can be several meV off.", "Its volume ends 5% smaller than in the measured structure from which it began. The calculation leaves out thermal and zero-point expansion.", "Spins are parallel out to 3.30 Å, and opposed in all of the Cu–Cu pairs at 4.86 Å and in all at 5.56 Å. The spins form alternating (101) layers, 2.3 Å apart.", "This is the lowest state found from 14 collinear starts. The list's distances and energies, per Cu, are from rougher runs with fewer k-points, on the structure relaxed from parallel spins. With the full k-points, and relaxed only where that promised a gain, this state lies 1.4 meV per Cu below parallel spins. Relaxing this order promised next to no gain, so its structure is the one to which the parallel start relaxed. The list leaves out further states, from +0.2 up."]}}